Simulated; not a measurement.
{"formula": "Tb16B4Br23", "space_group": "C2/m", "property": "relaxed structure and formation energy", "method": {"name": "r²SCAN+rVV10", "program": "our DFT code", "known_error": "On compounds with a large volume per atom in our tests, it missed measured formation enthalpies by 0.06 eV per atom and volumes by 1.7% on average. Its competing phases and elements may have used any of our builds. Put on one zero, their energies agreed within 0.13 meV per atom in nine of ten, but about one magnetic run in fifty ended in another state."}, "notes": ["A learned potential took the relaxation's first steps, and DFT finished it. No distortion of lower symmetry was looked for, except any that an order of spins or orbitals brings, so the crystal may be unstable against one.", "The hull is built from a list of measured and predicted phases of these elements, in the same method. Most of those were relaxed by a learned potential and then loosely by DFT, which in a few left the potential's cell as it was.", "A label such as Tb1 counts that element's sites, in the structure's order.", "Our list of phases has no other structure of this formula, so none was compared.", "Tb is calculated as trivalent, with its 4f electrons held in the core, so their moment and levels are left out. Its PAW file is pslibrary's, regenerated with an added f projector that was set by agreement with VASP.", "Holding 4f in the core leaves false steps in formation energy from one lanthanide to the next. The energy above the hull mostly cancels these steps. A frozen 4f shell overstates the lanthanides' contraction.", "Without a U, r²SCAN+rVV10 can turn an insulating oxide or halide with moments into a metal.", "r²SCAN+rVV10 can give a metal moments that are too large, or that the real one lacks, and can choose the wrong order."], "caution": "Some of these results are doubtful; see the notes after them.", "structure": {"cell": {"a": 17.463, "b": 11.994, "c": 11.891, "beta": 104.07}, "sites": [["Tb", "4i", 0.1859, 0, 0.7249], ["Tb", "4i", 0.4947, 0, 0.8479], ["Tb", "8j", 0.0007, 0.1918, 0.8463], ["Tb", "8j", 0.1499, 0.3496, 0.0625], ["Tb", "8j", 0.1624, 0.3513, 0.3744], ["B", "4g", 0, 0.3292, 0], ["B", "4i", 0.332, 0, 0.7705], ["Br", "2a", 0, 0, 0], ["Br", "4i", 0.0096, 0, 0.6836], ["Br", "4i", 0.3303, 0, 0.1163], ["Br", "4i", 0.3341, 0, 0.4432], ["Br", "8j", 0.0051, 0.3347, 0.6603], ["Br", "8j", 0.1662, 0.1616, 0.225], ["Br", "8j", 0.1677, 0.1704, 0.5552], ["Br", "8j", 0.1711, 0.168, 0.8945]], "relaxed_in": "r²SCAN+rVV10", "before_relaxation": {"source": "a measured one from the Crystallography Open Database", "space_group": "C2/m", "cell": {"a": 17.523, "b": 12.008, "c": 11.901, "beta": 103.95}, "sites": [["Tb", "4i", 0.1872, 0, 0.7252], ["Tb", "4i", 0.4951, 0, 0.8479], ["Tb", "8j", 0.0015, 0.1921, 0.8472], ["Tb", "8j", 0.1498, 0.3498, 0.0626], ["Tb", "8j", 0.1618, 0.3512, 0.3752], ["B", "4g", 0, 0.328, 0], ["B", "4i", 0.3294, 0, 0.768], ["Br", "2a", 0, 0, 0], ["Br", "4i", 0.0122, 0, 0.6865], ["Br", "4i", 0.3305, 0, 0.1168], ["Br", "4i", 0.3341, 0, 0.4421], ["Br", "8j", 0.0052, 0.3349, 0.6604], ["Br", "8j", 0.165, 0.1619, 0.2254], ["Br", "8j", 0.1688, 0.1709, 0.5553], ["Br", "8j", 0.172, 0.1686, 0.8947]]}}, "values": {"formation_energy_eV_per_atom": -1.74, "energy_above_hull_meV_per_atom": 1, "band_gap_eV": 0.0, "states_at_fermi_level_per_eV_per_atom": 0.12, "unenhanced_sommerfeld_coefficient_mJ_per_K2_per_mol_of_atoms": 0.29, "density_g_per_cm3": 6.08, "volume_Å3_per_atom": 28.09, "magnetic_order_without_4f_moments": "ferromagnetic", "kind_of_order_is_decided_in_this_method": false, "net_moment_without_4f_moments_μB_per_formula_unit": 1.0, "dimensions_of_bonding": 3, "is_polar": false, "nearest_neighbours_Å": {"Tb–B": 2.46, "Tb–Br": 2.8}, "neighbours": {"Tb1": "1 B at 2.48 Å and 5 Br (2 at 2.84, 2 at 2.91 and 1 at 3.00 Å) [TbBBr₅ octahedron, angles 82 to 96°]", "Tb2": "3 B (2 at 2.72 and 1 at 2.77 Å), 3 Br (1 at 2.98 and 2 at 3.02 Å) and 9 Tb at 3.48 to 3.76 Å [TbB₃Br₃ octahedron, angles 82 to 98°]", "Tb3 and Tb5": "1 B at 2.46 to 2.50 Å, 5 Br at 2.80 to 3.04 Å and 4 Tb at 3.57 to 3.76 Å [TbBBr₅ octahedron, angles 79 to 100°]", "Tb4": "2 B at 2.55 and 2.64 Å, 4 Br at 2.87 to 3.05 Å and 7 Tb at 3.48 to 3.79 Å [TbB₂Br₄ octahedron, angles 77 to 102°]", "B1 and B2": "6 Tb at 2.46 to 2.77 Å", "Br1": "4 Tb at 2.94 Å", "Br2": "3 Tb (1 at 3.00 and 2 at 3.03 Å)", "Br3, Br5 and Br6": "3 Tb at 2.81 to 3.02 Å", "Br4": "2 Tb at 2.80 Å (79° apart)", "Br7": "3 Tb (1 at 2.84, 1 at 2.89 and 1 at 3.04 Å)", "Br8": "4 Tb at 2.90 to 3.05 Å"}, "lowest_mixture_of_other_formulas": [{"formula": "Tb10B2Br15", "space_group": "P-1", "share_of_atoms": 0.914, "formation_energy_eV_per_atom": -1.782, "structure_is_from": "the Materials Project"}, {"formula": "Tb3BBr3", "space_group": "I4_132", "share_of_atoms": 0.063, "formation_energy_eV_per_atom": -1.526, "structure_is_from": "the Materials Project"}, {"formula": "Tb2B5", "space_group": "P2_1/c", "share_of_atoms": 0.023, "formation_energy_eV_per_atom": -0.689, "structure_is_by_analogy": true}], "energy_above_that_mixture_meV_per_atom": 1}, "measured": ["Measured at an unlisted temperature: a = 17.523 Å, b = 12.008 Å, c = 11.901 Å and β = 103.95° (Mattausch et al., Zeitschrift für anorganische und allgemeine Chemie, 2001; COD 1511534). The relaxed volume is 0.6% smaller. In the measured cell, the relaxed fractional coordinates put every atom within 0.05 Å of its measured place.", "Measured: volume 28.26 Å³/atom (diffraction)."], "notes_on_the_results": {"notes": ["The states at the Fermi level are averaged over about 0.1 eV. Its bands overlap so little that this average may be what gives it most of them, so they and the Sommerfeld coefficient are only rough.", "Its only moments lie outside the 4f shells of Tb. The real crystal's order would be set by the 4f moments, which are left out.", "Through its 3 to 5 Br, each Tb shares edges with 0 to 3 Tb, and corners with 5 to 8 Tb (Tb–Br–Tb 77 to 180°). That count leaves out B.", "The formation energy is relative to hcp Tb (taken without spin, though weak 5d moments would lower that metal by about 20 meV per atom in r²SCAN with 4f frozen), α-rhombohedral B and solid Br₂.", "The relaxed crystal is itself among the listed phases, one from the Materials Project, and the Materials Project or the COD lists a sample in its space group.", "The magnetic order is undecided, since a rougher run with opposed spins, which are slight within the atomic spheres, ended near or below parallel spins and wasn't followed up.", "Any gap is under 0.05 eV, as the valence and conduction bands touch or nearly do. They are at most 0.01 eV apart."]}, "run_times": {"relaxation_and_ground_state": ["The learned potential PET-OMat, first guess at the structure, which DFT may not use (43 atoms): 14 s on 4 vCPUs (AMD EPYC).", "Our DFT code, r²SCAN+rVV10 single point, 13 runs: from 12 s (43 atoms, 24 k-points, light settings) to 2.6 min (43 atoms, 24 k-points, spin-polarised, light settings) on 16 vCPUs (AMD EPYC), summing to 14 min.", "Our DFT code, r²SCAN+rVV10 relaxation, 2 runs (43 atoms, 6 steps): 47 s (48 k-points) and 1.7 min (30 k-points, spin-polarised) on 16 vCPUs (AMD EPYC).", "Our DFT code, r²SCAN+rVV10 single point with band energies, 2 runs (43 atoms, 84 k-points, spin-polarised): 2.2 min (bands at 30 k-points) and 3.6 min (bands at 79 k-points) on 16 vCPUs (AMD EPYC).", "Together these used 5.9 vCPU-hours."]}}